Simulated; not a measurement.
{"formula": "Ba2OsO6", "space_group": "Fm-3m", "property": "effective masses", "method": {"name": "r²SCAN without spin–orbit coupling or phonons, as the bare bands' conductivity masses, averaged over each edge's carriers at 300 K", "program": "The DFT code and BoltzTraP2 26.3.1"}, "notes": ["The distance to the next band is the least at one k-point, among the states within 0.1 eV of the edge.", "Spin–orbit coupling on its heavy atoms can change the masses markedly.", "The remaining notes are on the crystal's structure and ground state.", "The gap in r²SCAN is typically 20 to 30% too narrow, by our tests."], "caution": "Some of these results are doubtful; see the notes after them.", "values": {"electron_mass_mₑ": 1.1, "electron_density_of_states_mass_mₑ": 2.2, "effective_density_of_conduction_states_at_300_K_per_cm3": 8.1e+19, "conduction_bottom_at": "X", "distance_to_the_next_conduction_band_eV": 0.73, "hole_mass_mₑ": 3.4, "hole_density_of_states_mass_mₑ": 11, "effective_density_of_valence_states_at_300_K_per_cm3": 8.9e+20, "valence_top_at": "Γ", "distance_to_the_next_valence_band_eV": 0.0}, "structure": {"cell": {"a": 8.21}, "sites": [["Ba", "8c", 0.25, 0.25, 0.25], ["Os", "4a", 0, 0, 0], ["O", "24e", 0.225, 0, 0]], "relaxed_in": "r²SCAN", "starting_structure": "a calculated one, made by putting other elements into a structure from the Materials Project or the Crystallography Open Database and relaxing it with the learned potential PET-OMat"}, "ground_state": {"method": "r²SCAN", "program": "dft", "energy_above_hull_meV_per_atom": 42, "magnetic_order": "none"}, "notes_on_the_results": {"notes": ["Three bands meet at the valence top, to within 5 meV.", "The remaining notes are on the crystal's structure and ground state.", "The crystal lies 42 meV per atom above another structure of this formula, one from our own calculations in space group P-3m1."], "on_the_method": {"known_error": "We have no test on bands as narrow as its holes', whose masses depend strongly on the functional, and whose real carriers often hop as small polarons."}}, "run_times": {"this_property": ["r²SCAN single point with band energies, 3 runs (9 atoms, 4×4×4 k-mesh): from 7 s (bands at 20 k-points) to 15 s (bands at 116 k-points) on 4 vCPUs (Intel Xeon), summing to 33 s.", "r²SCAN single point with band energies, 2 runs (9 atoms, 4×4×4 k-mesh, bands at 320 k-points): 7 to 8 s each on 16 vCPUs (Intel Xeon).", "BoltzTraP2, band interpolation and Boltzmann transport (9 atoms, 8 bands, 201 irreducible k-points): 5 s on 4 vCPUs (AMD EPYC).", "Together these used 6.5 vCPU-minutes."]}}